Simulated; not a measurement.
{"formula": "Sr6Rh2NI3", "space_group": "C2/m", "property": "electric field gradients and quadrupole couplings", "method": {"name": "r²SCAN+rVV10", "program": "dft", "known_error": "In our tests on 74 crystals, 83 quadrupole couplings of various elements lay typically 10% from the measured ones, and within 25% four times in five, though small ones can be far off."}, "notes": ["The gradients are for atoms at rest. Vzz is the tensor's principal value of largest size. A coupling is the size of eQVzz/h, for the isotope's tabulated quadrupole moment Q (Stone, IAEA, INDC(NDS)-0833, 2021). A site's number counts its element's sites in the structure's order.", "Spin–orbit coupling is left out, which can move the gradients at and beside I. In our tests it moved some heavy elements' by next to nothing, and Bi's in Bi₂Se₃ by over half."], "caution": "The crystal's structure or ground state is in some doubt; see the notes after the results.", "values": {"sites": {"Sr1": {"Vzz_1e21_V_per_m2": -3.49, "asymmetry": 0.11, "isotope": "87Sr", "quadrupole_coupling_size_MHz": 25.7, "highest_NQR_line_MHz": 4.28}, "Sr2": {"Vzz_1e21_V_per_m2": -3.63, "asymmetry": 0.11, "isotope": "87Sr", "quadrupole_coupling_size_MHz": 26.8, "highest_NQR_line_MHz": 4.46}, "Rh": {"Vzz_1e21_V_per_m2": -1.36, "asymmetry": 0.16}, "N": {"Vzz_1e21_V_per_m2": 1.46, "asymmetry": 0.06, "isotope": "14N", "quadrupole_coupling_size_MHz": 0.723, "highest_NQR_line_MHz": 0.554}, "I1": {"Vzz_1e21_V_per_m2": 11.4, "asymmetry": 0.53, "Vzz_axis": "at 38° to its shortest bond (to Sr)", "isotope": "127I", "quadrupole_coupling_size_MHz": 190, "highest_NQR_line_MHz": 54.2}, "I2": {"Vzz_1e21_V_per_m2": 11.0, "asymmetry": 0.32, "Vzz_axis": "at 39° to its shortest bond (to Sr)", "isotope": "127I", "quadrupole_coupling_size_MHz": 182, "highest_NQR_line_MHz": 53.7}}}, "structure": {"cell": {"a": 7.346, "b": 12.702, "c": 8.208, "beta": 107.31}, "sites": [["Sr", "4i", 0.2438, 0, 0.8135], ["Sr", "8j", 0.2146, 0.153, 0.1843], ["Rh", "4g", 0, 0.3339, 0], ["N", "2a", 0, 0, 0], ["I", "2d", 0, 0.5, 0.5], ["I", "4h", 0, 0.1705, 0.5]], "relaxed_in": "r²SCAN+rVV10", "starting_structure": "a calculated one from the Alexandria database"}, "ground_state": {"method": "r²SCAN+rVV10", "program": "dft", "energy_above_hull_meV_per_atom": 47, "magnetic_order": "none"}, "notes_on_the_results": {"notes": ["By Löwdin's projections, I1's p orbital along the axis of Vzz holds 1.70 electrons, and the two across it 1.79 each on average; I2's p orbital along the axis of Vzz holds 1.70 electrons, and the two across it 1.78 each on average. These counts move charge from anions to cations, so they compare only between sites with like neighbours, and to about 0.03 electron. In our tests an imbalance of under 0.2 electron followed the gradient poorly.", "The remaining notes are on the crystal's structure and ground state.", "In our tests on compounds of Rh, Ir, Pd, Pt or Au with oxygen or a halogen, so narrow a gap in r²SCAN+rVV10 was typically 45 to 65% narrower than HSE06's, which may itself be too wide."]}, "run_times": {"this_property": ["r²SCAN+rVV10 single point with electric field gradients (12 atoms, 5×5×5 k-mesh): 15 s on 16 vCPUs (Intel Xeon).", "r²SCAN+rVV10 single point (12 atoms, 5×5×5 k-mesh): 24 s on 16 vCPUs (Intel Xeon).", "Together these used 10 vCPU-minutes."]}}